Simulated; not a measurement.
{"title": "On amorphous HfO₂ with 6.7 F per nm², one Hf atom takes 1 PMe₃", "sort": "ligand addition", "process": "A model of a step in thermal atomic layer etching. Materials and reagents are varied systematically, so this pair needn't be a known or workable etch.", "surface": "amorphous HfO₂ with 6.7 F per nm². The reacting atom is one of the top Hf atoms, chosen for its bonds to F. As prepared it has 5 F and 1 O as neighbours, of which 1 F is terminal. But the starting surface here is a rebuilt form that a search found, 0.21 eV below the prepared one in r²SCAN+rVV10, in which the Hf atom has 5 F and 1 O as neighbours. An O and an F beside that atom have traded sites.", "notation": "Each energy is that of its equation's right side less the left, so it's negative where energy is released. What isn't in square brackets is a gas. PMe₃ is trimethylphosphine.", "series": [{"series": "On fluorides and fluorinated surfaces, a metal atom takes 1 PMe₃", "what_changes": "the surface", "here": "amorphous HfO₂ with 6.7 F per nm²"}, {"series": "On surfaces of HfO₂ that end in a halide, a metal atom takes 1 PMe₃", "what_changes": "the face or the site", "here": "amorphous HfO₂ with 6.7 F per nm²"}, {"series": "On amorphous HfO₂ with 6.7 F per nm², one Hf atom takes 1 of a neutral base", "what_changes": "the ligand", "here": "PMe₃"}, {"series": "On amorphous HfO₂ with 6.7 F per nm², one Hf atom takes one PMe₃ after another", "what_changes": "their number", "here": 1}], "method": {"slab": "The slab was cut from a glass that the learned potential PET-MAD-S 1.6 quenched from the melt, and that r²SCAN+rVV10 relaxed to zero stress. Its lower part is held, and carries three split water molecules. That potential placed the water, and annealed the slab, and r²SCAN+rVV10 then chose among several forms. The top's F atoms took the places of the hydroxyls from four split water molecules. For this record DFT relaxed all but the 49 held atoms of the slab's 97 (Hf₂₈H₆O₅₅F₈), in a periodic cell of 11.05 by 10.82 Å at 92° (1.19 nm²) that is 32.5 Å high.", "dft": "Plane-wave PAW DFT in our DFT code, with a cutoff of 570 eV (around which the plane waves fade out), the Γ point alone, Gaussian smearing of 0.02 eV and a dipole correction. Each gas is one molecule in a box, at the same cutoff. Structures were converged on r²SCAN+rVV10's own forces, to 0.03 eV/Å unless a doubt says otherwise, by our optimiser, in which a learned potential only chooses the next point. Each energy is then a single point with a search for lower electronic states, magnetic ones included. The values in HSE06-D3(BJ), rev-vdW-DF2, RPBE and ωB97M-V are such single points on r²SCAN+rVV10's structures, and not those methods' own minima or saddles. RPBE has no dispersion term, so can put a state that dispersion binds, as it does a large adsorbed molecule, far too high.", "search": "Each changed surface was searched with the potential PET-MAD-S 1.6, learned from r²SCAN without spin, with D3(BJ) added, in 240 to 528 relaxations from random starts, short hot dynamics, ligands placed anew and hops of anions. Only forms in which every ligand is whole and bonded to the reacting atom, and no other metal atom has moved by over 1.6 Å, were counted. Those counts include a deeper search, from new starts and with more moves of anions, for the surface without its Hf atom and 4 F. The vacancy was also searched without the limit on moves, which gained 0.1 eV at most. More starts were then made from these states' forms and their relatives' (with other ligands, or more or fewer, on this slab or a like one), and most were first relaxed and ranked with a second learned potential. Such a start led DFT to the given form of [the starting surface]. This record's counts and times leave out that ranking, and the starts that weren't kept. Molecules' shapes and spins were searched with the learned potential OrbMol-v2. DFT relaxed the lowest one or few of each, and its own lowest is given. A lower form may exist."}, "known_errors": ["This sort of step hasn't been checked against measurements on surfaces.", "A search with twice the effort and another seed led DFT to a form of one of the changed surfaces over 0.1 eV lower in 11 of 46 repeated cases (by up to 1.33 eV). Those repeats were made without any deeper search. On halides, slabs with 1.5 to 2.1 times the atoms changed 12 cases' energies by 0.076 eV on average (2.1% of their mean size), and by at most 0.22. VASP, on the same structures and where it found the same total moments, changed 26 cases' energies by 0.035 eV on average (1.3% of their mean size), and by at most 0.18. A finer k-mesh changed 24 cases' energies by 0.007 eV on average (0.2% of their mean size), and by at most 0.08.", "With two or more ligands on the atom, one search alone can miss a far lower form. ", "Molecules and crystals passed our check of the changes between like cases, against measured or tabulated enthalpies, which include the vibrations that these energies lack. r²SCAN+rVV10's mean errors, with their shares of the enthalpies' mean size, were 0.17 eV (5%) for 19 sublimations of halides, 0.10 eV (9%) for 13 gaseous dimers and adducts, 0.31 eV (33%) for 9 gas reactions that each exchange two to four F for Cl (half of it from InF₃ alone) and 0.33 eV (35%) for 4 reactions that form gaseous acetylacetonates. In the first two groups its values mostly lie above the enthalpies. On r²SCAN+rVV10's structures the four shares were 4, 8, 50 and 52% in HSE06-D3(BJ); 11, 10, 39 and 46% in rev-vdW-DF2; 43, 42, 41 and 53% in RPBE; 4, 5, 35 and 24% in ωB97M-V.", "Energies are electronic ones, extrapolated to no smearing, with no zero-point, thermal or entropy terms and no spin–orbit coupling. They hold for this slab and coverage, and the slab's size wasn't varied for this case.", "These are differences between minima. No barrier was calculated, nor any decomposition of the ligands, and each gas is the one written molecule, though some would condense or form larger ones."], "doubts": ["This is one patch of 1.2 nm² of one glass, whose sites differ from each other and from other patches'."], "values": [{"quantity": "energy to take up the last ligand", "definition": "[the starting surface] + PMe₃ → [the surface with 1 PMe₃ on its Hf atom]", "eV": {"r²SCAN+rVV10": -1.17, "HSE06-D3(BJ)": -1.11, "rev-vdW-DF2": -0.84, "RPBE": 0.41, "ωB97M-V": -1.2}, "agreement": "The 4 methods with dispersion agree on the sign, and span 0.36 eV, or 31% of r²SCAN+rVV10's value. RPBE, without dispersion, has the opposite sign to r²SCAN+rVV10."}, {"quantity": "energy for the atom to leave with its ligands", "definition": "[the surface with 1 PMe₃ on its Hf atom] → [the surface without its Hf atom and 4 F] + HfF₄(PMe₃)", "eV": {"r²SCAN+rVV10": 4.7, "HSE06-D3(BJ)": 4.41, "rev-vdW-DF2": 3.63, "RPBE": 0.98, "ωB97M-V": 4.93}, "agreement": "The 4 methods with dispersion agree on the sign, and span 1.30 eV, or 28% of r²SCAN+rVV10's value. RPBE, without dispersion, has the same sign as r²SCAN+rVV10."}, {"quantity": "energy for the atom to leave as its plain halide", "definition": "[the starting surface] → [the surface without its Hf atom and 4 F] + HfF₄", "eV": {"r²SCAN+rVV10": 4.53, "HSE06-D3(BJ)": 4.27, "rev-vdW-DF2": 3.63, "RPBE": 1.97, "ωB97M-V": 4.66}, "agreement": "The 4 methods with dispersion agree on the sign, and span 1.03 eV, or 23% of r²SCAN+rVV10's value. RPBE, without dispersion, has the same sign as r²SCAN+rVV10."}, {"quantity": "energy of the whole removal from this site", "definition": "[the starting surface] + PMe₃ → [the surface without its Hf atom and 4 F] + HfF₄(PMe₃)", "eV": {"r²SCAN+rVV10": 3.54, "HSE06-D3(BJ)": 3.29, "rev-vdW-DF2": 2.78, "RPBE": 1.4, "ωB97M-V": 3.73}, "agreement": "The 4 methods with dispersion agree on the sign, and span 0.95 eV, or 27% of r²SCAN+rVV10's value. RPBE, without dispersion, has the same sign as r²SCAN+rVV10."}], "notes": ["In the search for the surface with 1 PMe₃ on its Hf atom, the learned potential met a form 0.40 eV below its own lowest, in which a ligand was no longer bonded to the reacting atom, and which DFT didn't calculate. That form was passed over, so the state may be metastable.", "With 1 PMe₃, 1 of the surface's own O has changed site. That state's energy includes this, on which the methods can differ much.", "Around the vacancy, 1 of the surface's own O has changed site. That state's energy includes this, on which the methods can differ much."], "states": {"about": "All of these are r²SCAN+rVV10's, unless a key names another method. An atom's number is its place in the cell, and a bonded neighbour is any atom within about 1.3 times the sum of the covalent radii. A slab's gap and edges are those of the whole thin slab at its k-points, surface states and underside included, so they aren't the material's own. Where a molecule has no bound empty level, its LUMO is a state of its box. The dipole is the whole cell's, and is positive where its positive end is on top. Numbers differ from state to state. Positions are those of the reacting atom, its ligands and their bonded neighbours, or of the atoms around a vacancy, with the vacuum along +z.", "each": [{"state": "the starting surface", "formula": "Hf₂₈H₆O₅₅F₈", "other_starts_relaxed_by_dft_lie_higher_by_eV": [0.21], "bonded_neighbours_Å": {"Hf55": "F97 1.88, F72 2.07, F94 2.12, F96 2.16, F95 2.20, O81 1.94"}, "bonds_that_tie_it_to_the_surface_Å": {"Hf55": [1.94, 2.07, 2.12, 2.16, 2.2]}, "bader_charges_e": {"Hf55": 2.83}, "gap_eV": {"r²SCAN+rVV10": 4.42, "HSE06-D3(BJ)": 5.53}, "band_edges_from_the_vacuum_eV": {"r²SCAN+rVV10": {"highest_filled": -7.47, "lowest_empty": -3.05}, "HSE06-D3(BJ)": {"highest_filled": -8.19, "lowest_empty": -2.66}}, "dipole_e_Å": -0.63, "positions_Å": "Hf55 4.42 5.08 17.03; F72 5.22 3.18 17.17; O81 6.02 6.02 16.47; F94 3.00 6.65 17.15; F95 2.74 3.65 16.98; F96 3.51 5.46 15.11; F97 4.49 5.29 18.90"}, {"state": "the surface with 1 PMe₃ on its Hf atom", "formula": "Hf₂₈PC₃H₁₅O₅₅F₈", "other_starts_relaxed_by_dft_lie_higher_by_eV": [0.17, 0.17, 0.27], "bonded_neighbours_Å": {"Hf55": "O81 2.01, O51 2.31, F70 2.04, F96 2.10, F95 2.14, F94 2.30, F72 2.30, P98 2.74"}, "bonds_that_tie_it_to_the_surface_Å": {"Hf55": [2.01, 2.04, 2.1, 2.14, 2.3, 2.3, 2.31]}, "ligands'_bonds_to_metal_atoms_Å": ["PMe₃: P98–Hf55 2.74"], "rise_from_its_starting_place_Å": -0.71, "bader_charges_e": {"Hf55": 2.73, "P98": 1.72, "sum over the ligands": 0.23}, "gap_eV": {"r²SCAN+rVV10": 4.26, "HSE06-D3(BJ)": 5.36}, "band_edges_from_the_vacuum_eV": {"r²SCAN+rVV10": {"highest_filled": -5.76, "lowest_empty": -1.5}, "HSE06-D3(BJ)": {"highest_filled": -6.47, "lowest_empty": -1.11}}, "dipole_e_Å": 0.4, "positions_Å": "O51 3.96 2.89 15.07; Hf55 4.44 4.77 16.32; F70 6.48 4.68 16.38; F72 5.02 2.85 17.45; O81 3.22 5.23 14.80; F94 3.02 6.42 17.03; F95 2.69 3.77 17.04; F96 5.27 6.60 15.72; P98 4.90 5.50 18.92; C99 4.90 7.28 19.27; C100 3.62 4.81 20.01; C101 6.47 4.90 19.59; H102 3.93 7.70 18.99; H103 5.68 7.75 18.67; H104 5.08 7.46 20.33; H105 3.79 5.09 21.05; H106 3.63 3.72 19.92; H107 2.65 5.17 19.69; H108 6.55 5.13 20.66; H109 7.28 5.40 19.05; H110 6.55 3.83 19.43"}, {"state": "PMe₃", "formula": "PC₃H₉", "bader_charges_e": {"P1": 1.6}}, {"state": "the surface without its Hf atom and 4 F", "formula": "Hf₂₇H₆O₅₅F₄", "other_starts_relaxed_by_dft_lie_higher_by_eV": [0.21, 0.35, 0.42], "bonded_neighbours_Å": {"F92": "Hf82 1.91", "Hf82": "F92 1.91, O81 1.96, O67 1.99, O76 2.11, O54 2.18", "Hf77": "O23 2.00, O51 2.01, O73 2.07, O76 2.15, O53 2.24, O64 2.26", "Hf72": "O23 1.98, O57 1.99, O51 2.07, O65 2.08, F80 2.23, F75 2.34", "Hf70": "F69 1.89, O55 2.01, O78 2.05, O60 2.07, O66 2.11", "Hf24": "O44 2.00, O64 2.01, O25 2.02, O51 2.08, O10 2.11, O79 2.23", "O79": "Hf48 1.99, Hf38 2.20, Hf24 2.23", "Hf38": "O34 1.99, O29 2.05, O10 2.09, O55 2.13, O79 2.20, O83 2.29, O44 2.34"}, "gap_eV": {"r²SCAN+rVV10": 4.35, "HSE06-D3(BJ)": 5.45}, "dipole_e_Å": -0.44, "positions_Å": "Hf24 4.00 3.95 12.77; Hf38 6.21 5.76 11.69; Hf70 7.59 6.55 15.21; Hf72 4.60 1.57 15.97; Hf77 2.01 3.12 15.26; O79 4.14 6.14 12.36; Hf82 1.89 7.03 15.51; F92 3.17 6.84 16.91"}, {"state": "HfF₄(PMe₃)", "formula": "HfPC₃H₉F₄", "bonded_neighbours_Å": {"Hf1": "F3 1.91, F4 1.91, F2 1.91, F5 1.91, P6 2.83"}, "bader_charges_e": {"Hf1": 2.74, "F2": -0.72, "F3": -0.72, "F4": -0.72, "F5": -0.72, "P6": 1.66}, "homo_lumo_gap_eV": {"r²SCAN+rVV10": 5.92, "HSE06-D3(BJ)": 6.71}, "positions_Å": "Hf1 7.50 7.55 8.89; F2 8.72 6.52 7.84; F3 6.12 6.25 9.13; F4 7.96 7.85 10.72; F5 6.50 8.91 8.00; P6 9.54 9.46 8.54; C7 11.17 8.98 9.19; C8 9.89 9.89 6.80; C9 9.23 11.07 9.32; H10 11.49 8.06 8.70; H11 11.08 8.78 10.26; H12 11.92 9.76 9.03; H13 10.68 10.64 6.72; H14 8.98 10.28 6.34; H15 10.18 8.99 6.26; H16 10.04 11.77 9.15; H17 9.10 10.93 10.40; H18 8.30 11.49 8.92"}, {"state": "HfF₄", "formula": "HfF₄", "bonded_neighbours_Å": {"Hf1": "F5 1.89, F2 1.89, F4 1.89, F3 1.89"}, "bader_charges_e": {"Hf1": 2.78, "F5": -0.69}}]}, "run_times": ["r²SCAN+rVV10 relaxation in our DFT code, with the learned potential PET-MAD choosing the steps, 16 runs (92 to 110 atoms): 44 to 158 s each on 16 vCPUs (AMD EPYC, AMD EPYC 9755, Intel Xeon).", "r²SCAN+rVV10 single point in our DFT code, with a search for lower electronic states, 16 runs (92 to 110 atoms): 86 to 275 s each on 16 vCPUs (AMD EPYC, AMD EPYC 9755, Intel Xeon).", "search for low forms with the learned potential PET-MAD and D3(BJ), 4 runs (92 to 110 atoms): 970 to 3,118 s each on 16 vCPUs (AMD EPYC, Intel Xeon).", "search for low forms with the learned potential PET-MAD and D3(BJ), 2 runs (92 to 97 atoms): 1,340 to 1,864 s each on 32 vCPUs (AMD EPYC, Intel Xeon).", "rev-vdW-DF2 single point in our DFT code, with a search for lower electronic states, 4 runs (92 to 110 atoms): 72 to 135 s each on 16 vCPUs (AMD EPYC, AMD EPYC 9755, Intel Xeon 6975P-C).", "RPBE single point in our DFT code, with a search for lower electronic states, 4 runs (92 to 110 atoms): 41 to 106 s each on 16 vCPUs (AMD EPYC, AMD EPYC 9755, Intel Xeon, Intel Xeon 6975P-C).", "HSE06-D3(BJ) single point in our DFT code, with a search for lower electronic states (97 atoms): 20 s on one H100.", "ωB97M-V single point in our DFT code, with a search for lower electronic states (97 atoms): 52 s on one H100.", "HSE06-D3(BJ) single point in our DFT code, with a search for lower electronic states, 2 runs (92 to 110 atoms): 20 to 21 s each on one H200.", "ωB97M-V single point in our DFT code, with a search for lower electronic states, 2 runs (92 to 110 atoms): 46 to 49 s each on one H200.", "search for a molecule's low forms with the learned potential OrbMol-v2, 3 runs (5 to 18 atoms): 16 to 53 s each on 8 vCPUs (AMD EPYC, Intel Xeon).", "r²SCAN+rVV10 relaxation of a molecule in our DFT code, with the learned potential OrbMol-v2 choosing the steps, 3 runs (5 to 18 atoms): 21 to 33 s each on 16 vCPUs (AMD EPYC).", "r²SCAN+rVV10 single point of a molecule in our DFT code, with a search for lower electronic states, 2 runs (5 to 13 atoms): 38 to 57 s each on 8 vCPUs (AMD EPYC).", "rev-vdW-DF2 single point of a molecule in our DFT code, with a search for lower electronic states, 2 runs (5 to 13 atoms): 22 s each on 8 vCPUs (AMD EPYC).", "RPBE single point of a molecule in our DFT code, with a search for lower electronic states, 2 runs (5 to 13 atoms): 11 to 13 s each on 8 vCPUs (AMD EPYC).", "HSE06-D3(BJ) single point of a molecule in our DFT code, with a search for lower electronic states (13 atoms): 32 s on 8 vCPUs (AMD EPYC).", "ωB97M-V single point of a molecule in our DFT code, with a search for lower electronic states (13 atoms): 83 s on 8 vCPUs (AMD EPYC).", "r²SCAN+rVV10 single point of a molecule in our DFT code, with a search for lower electronic states (18 atoms): 98 s on 16 vCPUs (AMD EPYC).", "rev-vdW-DF2 single point of a molecule in our DFT code, with a search for lower electronic states (18 atoms): 62 s on 16 vCPUs (AMD EPYC).", "RPBE single point of a molecule in our DFT code, with a search for lower electronic states (18 atoms): 60 s on 16 vCPUs (AMD EPYC).", "HSE06-D3(BJ) single point of a molecule in our DFT code, with a search for lower electronic states, 2 runs (5 to 18 atoms): 11 to 13 s each on one H200.", "ωB97M-V single point of a molecule in our DFT code, with a search for lower electronic states (18 atoms): 28 s on one H200.", "ωB97M-V single point of a molecule in our DFT code, with a search for lower electronic states (5 atoms): 17 s on one H100.", "HSE06-D3(BJ) single point in our DFT code, with a search for lower electronic states (92 atoms): 822 s on 16 vCPUs (AMD EPYC 9755).", "ωB97M-V single point in our DFT code, with a search for lower electronic states (92 atoms): 2,588 s on 16 vCPUs (AMD EPYC)."]}